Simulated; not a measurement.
{"formula": "Sc2Mg2Rh", "space_group": "I4/mmm", "property": "electric field gradients and quadrupole couplings", "method": {"name": "r²SCAN", "program": "dft", "known_error": "In our tests on 74 crystals, 83 quadrupole couplings of various elements lay typically 10% from the measured ones, and within 25% four times in five, though small ones can be far off."}, "notes": ["The gradients are for atoms at rest. Vzz is the tensor's principal value of largest size. A coupling is the size of eQVzz/h, for the isotope's tabulated quadrupole moment Q (Stone, IAEA, INDC(NDS)-0833, 2021)."], "caution": "Some of these results are doubtful; see the notes after them.", "values": {"sites": {"Sc": {"Vzz_1e21_V_per_m2": 0.31, "asymmetry": 0.0, "Vzz_axis": "along c", "isotope": "45Sc", "quadrupole_coupling_size_MHz": 1.66, "highest_NQR_line_MHz": 0.356}, "Mg": {"Vzz_1e21_V_per_m2": 0.17, "asymmetry": 0.0, "isotope": "25Mg", "quadrupole_coupling_size_MHz": 0.839, "highest_NQR_line_MHz": 0.252}, "Rh": {"Vzz_1e21_V_per_m2": 0.53, "asymmetry": 0.0}}}, "structure": {"cell": {"a": 3.21, "c": 19.958}, "sites": [["Sc", "4e", 0, 0, 0.4197], ["Mg", "4e", 0, 0, 0.197], ["Rh", "2a", 0, 0, 0]], "relaxed_in": "r²SCAN", "starting_structure": "a calculated one from the Alexandria database"}, "ground_state": {"method": "r²SCAN", "program": "dft", "energy_above_hull_meV_per_atom": 4, "magnetic_order": "none"}, "notes_on_the_results": {"notes": ["At Mg and Rh, a coarser mesh of k-points may change the gradient by up to a quarter, or by 0.04 × 10²¹ V/m² where it is small."]}, "run_times": {"this_property": ["r²SCAN single point with electric field gradients, 2 runs (5 atoms): 18 s (2,048 k-points) and 28 s (3,888 k-points) on 4 vCPUs (AMD EPYC)."]}}